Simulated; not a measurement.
{"formula": "Ba2RuH6", "space_group": "Fm-3m", "property": "lattice thermal conductivity", "of": {"temperature_K": 600}, "method": {"name": "the phonons' Boltzmann equation with three-phonon, four-phonon and isotope scattering, and wave-like tunnelling between branches, on forces from r²SCAN", "program": "The DFT code, phono3py 4.13 and FourPhonon 1.3, with our own scripts for the force constants", "known_error": "In our tests near 300 K, some in PBEsol, crystals that were too anharmonic for this method or had imaginary modes came out at 0.3 to 4 times the measured value."}, "notes": ["The crystal is taken as perfectly ordered, and any mixing of its elements on one kind of site, as in a solid solution, would usually lower the conductivity, and greatly if their masses differ widely.", "Wavevectors q are in the reciprocal axes of the conventional cell.", "The remaining notes are on the crystal's structure and ground state.", "The gap in r²SCAN is typically 20 to 30% too narrow, by our tests."], "caution": "Some of these results are doubtful; see the notes after them.", "structure": {"cell": {"a": 8.031}, "sites": [["Ba", "8c", 0.25, 0.25, 0.25], ["Ru", "4a", 0, 0, 0], ["H", "24e", 0.2151, 0, 0]], "relaxed_in": "r²SCAN", "starting_structure": "a calculated one from the Materials Project"}, "values": {"conductivity_W_per_m_K": null}, "ground_state": {"method": "r²SCAN", "program": "dft", "energy_above_hull_meV_per_atom": 0, "magnetic_order": "none"}, "notes_on_the_results": {"notes": ["The conductivity isn't settled, since the calculation gives its phonons a mean width of 16.9% of their frequencies, counting none as over 100%, which is too wide for the method, whose limit is 8%. That width may be the method's error, since the crystal has stiff bonds, with phonons up to 1716 cm⁻¹, and where such bonds swing, as in a molecular ion, this method can overstate four-phonon scattering. Without four-phonon scattering, whose calculated rates are unsure once they are so high, the mean width would be 1.6%. The fitted force constants give no imaginary phonon.", "The solution itself came to 4.12 W/(m K), as a mean over directions. That and the figures below may be far off, and count as no values. In our tests, crystals that were too anharmonic mostly came out at 0.4 to 0.9 times their measured conductivities, but CuI at 4 times. The force constants were fitted to the forces in 56 randomly displaced supercells, with Born charges found by perturbation theory with r²SCAN.", "The heat capacity is 2.17 MJ/(m³ K). In displacements as large as classical thermal motion's, the cubic forces are 27% of the harmonic ones. The strongest bonds set that figure, which says little of a loosely held atom. Over all the modes, most of which carry little heat, the phonons' widths are on average 16.9% of their frequencies, and would be 1.6% without four-phonon scattering. Four-phonon collisions make 16% of the scattering of those that carry the heat.", "Half of the heat is carried by phonons below 54 cm⁻¹, and nine tenths below 103, in a spectrum that reaches 1716 and whose widest gap runs from 842 to 1375. Half is carried by free paths of over 26 nm, in modes that hold 1.7% of the heat capacity. Half is carried by phonons that are faster than 2.2 km/s, and half by those that live longer than 11 ps. These medians follow whichever modes still carry the heat, so more scattering can raise them.", "By frequency, in steps of 20 cm⁻¹ from zero, the shares of the heat are 11, 21, 21, 18, 15 and 9%, with 5% above 120. By branch, counted from the lowest at each wavevector, the first 6 carry 17, 31, 27, 9, 5 and 6%, and the other 21 together 4%.", "These are the 8 modes with the largest shares of the heat on this mesh of 1,331 wavevectors, each with its number of equivalent wavevectors, its frequency, speed and lifetime, and their joint share: branch 2 at q = (1/11, 1/11, 1/11), ×8, 15 cm⁻¹, 2.3 km/s, 88 ps, 4.2%; branch 1 at q = (1/11, 1/11, 1/11), ×8, 15 cm⁻¹, 2.3 km/s, 88 ps, 4.2%; branch 3 at q = (1/11, 1/11, 1/11), ×8, 25 cm⁻¹, 3.7 km/s, 30 ps, 3.8%; branch 3 at q = (3/11, 1/11, 1/11), ×24, 49 cm⁻¹, 3.8 km/s, 11 ps, 3.2%; branch 3 at q = (2/11, 0, 0), ×6, 31 cm⁻¹, 4.1 km/s, 29 ps, 3.1%; branch 2 at q = (2/11, 2/11, 0), ×12, 26 cm⁻¹, 2.4 km/s, 46 ps, 2.9%; branch 2 at q = (3/11, 3/11, 1/11), ×24, 39 cm⁻¹, 2.3 km/s, 24 ps, 2.1%; branch 2 at q = (3/11, 1/11, 1/11), ×24, 27 cm⁻¹, 2.3 km/s, 20 ps, 2.1%. The modes nearest Γ also stand for the longer waves that the mesh misses, so their shares, and those of the lowest frequencies, depend on the mesh. The four-phonon rates are sampled at random, so the lifetime and share of a mode that is scattered mostly that way can be far off.", "It would be 37% higher without four-phonon scattering, 1% higher with one isotope of each element, and the same by relaxation times, which treat every collision as resisting the flow. The rise without four-phonon scattering is more than those collisions' share suggests, partly since it rests on modes with little other scattering, which are sampled coarsely. Tunnelling between modes gives 9% of it, or 0.38 W/(m K), which is left out of the shares of the heat above. Our own correction for the longest sound waves, which phono3py's mesh samples poorly, gives 9% of the conductivity. In grains of 100 nm, whose walls scatter every phonon, it is 3.07 W/(m K), or 75% as much. That includes 0.37 W/(m K) of tunnelling, which was calculated again with the walls' scattering added to the modes' widths. Of the heat in those grains, tunnelling aside, half is carried below 64 cm⁻¹ and nine tenths below 112, and the lowest three branches carry 69%. Tunnelling isn't calculated again for the mean values without four-phonon scattering and with one isotope of each element, but is held at 0.38 W/(m K).", "By the fitted force constants, the lowest optical mode at Γ is 100 cm⁻¹, with 100% of its kinetic energy on Ba; and the lowest mode of the waves that double the cell, at L, is 63 cm⁻¹, moving the atoms mostly across the wavevector, with 72% of its kinetic energy on Ba and 26% on Ru. A mode can be low because its atoms are heavy, so these shares needn't show which atom is held most loosely.", "At 600 K its phonons are strongly damped. Heat then also shifts their frequencies, which is left out, and can change the value by a third or more. The widths and the four-phonon share may be too high, and the conductivity too low, since the crystal has stiff bonds, with phonons up to 1716 cm⁻¹, and where such bonds swing, as in a molecular ion, this method can overstate four-phonon scattering. Hydrogen's zero-point motion is large, and its effect on the force constants is left out. In our test, r²SCAN gave LiH 1.5 times its measured conductivity, and NaH 3 times a pressed pellet's.", "A separate calculation of its harmonic spectrum, by frozen waves, found no imaginary mode at its own wavevectors."]}, "run_times": {"this_property": ["Drawing of randomly displaced supercells: 1 s on 4 vCPUs (AMD EPYC).", "r²SCAN single point, 48 runs: from 9 s (27 atoms, 12 k-points) to 19 s (45 atoms, 9 k-points) on 4 vCPUs (AMD EPYC), summing to 11 min.", "r²SCAN single point, 12 runs: from 6 s (27 atoms, 36 k-points) to 9 s (45 atoms, 16 k-points) on 16 vCPUs (AMD EPYC), summing to 93 s.", "r²SCAN DFPT permittivity and Born charges with their ground state (9 atoms, 5×5×5 k-mesh, further k-points of its own for the field's response): 11 s on 4 vCPUs (AMD EPYC).", "phono3py and FourPhonon, phonon Boltzmann transport with three-phonon scattering and randomly sampled four-phonon processes, after a fit of force constants to given forces (9 atoms, 1,331 three-phonon q-points): 58 s on 16 vCPUs (AMD EPYC).", "Together these used 86 vCPU-minutes."]}}